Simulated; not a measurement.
{"formula": "FeAs2O4", "space_group": "P4_2/mbc", "property": "electric field gradients and quadrupole couplings", "method": {"name": "r²SCAN+U (U = 2.5 eV on Fe)", "program": "dft", "known_error": "In our tests on 74 crystals, none a known magnet or with a U, 83 quadrupole couplings lay typically 10% from the measured ones, but small ones can be far off, and in four salts with nearly degenerate d orbitals Fe's Mössbauer splittings were mostly 1.6 to 3 times too large."}, "notes": ["The gradients are for atoms at rest. Vzz is the tensor's principal value of largest size. A coupling is the size of eQVzz/h, for the isotope's tabulated quadrupole moment Q (Stone, IAEA, INDC(NDS)-0833, 2021). A site's number counts its element's sites in the structure's order.", "The gradients are those of the magnetic state, whose order, uneven filling of the orbitals or slight distortion can give a site a gradient or an asymmetry that the structure's symmetry forbids. Where it makes a site's atoms differ, the largest is given. An NQR line leaves out the hyperfine field of that order, which would split it.", "The remaining notes are on the crystal's structure and ground state.", "In our tests on oxides, the gap in r²SCAN with a U missed measured ones by 0.5 eV on average, and was about as often too wide as too narrow.", "r²SCAN+U can choose the wrong magnetic order, or give one to a crystal that really has none."], "caution": "The crystal's structure or ground state is in some doubt; see the notes after the results.", "values": {"sites": {"Fe": {"Vzz_1e21_V_per_m2": 15.9, "asymmetry": 0.36}, "As": {"Vzz_1e21_V_per_m2": -28.2, "asymmetry": 0.17, "Vzz_axis": "at right angles to c", "isotope": "75As", "quadrupole_coupling_size_MHz": 212, "highest_NQR_line_MHz": 107}, "O1": {"Vzz_1e21_V_per_m2": 11.8, "asymmetry": 0.78, "isotope": "17O", "quadrupole_coupling_size_MHz": 7.28, "highest_NQR_line_MHz": 2.0}, "O2": {"Vzz_1e21_V_per_m2": 9.95, "asymmetry": 0.09, "isotope": "17O", "quadrupole_coupling_size_MHz": 6.16, "highest_NQR_line_MHz": 1.84}}}, "structure": {"cell": {"a": 8.525, "c": 5.625}, "sites": [["Fe", "4d", 0, 0.5, 0.25], ["As", "8h", 0.1735, 0.1888, 0], ["O", "8g", 0.1845, 0.6845, 0.25], ["O", "8h", 0.1407, 0.3899, 0]], "relaxed_in": "r²SCAN+U (U = 2.5 eV on Fe)", "starting_structure": "a calculated one from the Alexandria database"}, "ground_state": {"method": "r²SCAN+U", "program": "dft", "energy_above_hull_meV_per_atom": 0, "magnetic_order": "antiferromagnetic"}, "notes_on_the_results": {"notes": ["By Löwdin's projections, As's p orbital along the axis of Vzz holds 0.95 electrons, and the two across it 0.59 each on average. These counts move charge from anions to cations, so they compare only between sites with like neighbours, and to about 0.03 electron. In our tests such counts followed large changes of a gradient, but not always those of about 10%.", "The remaining notes are on the crystal's structure and ground state.", "The electrons with a U may settle in several states, and this is the lowest that a search found in this cell."]}, "run_times": {"this_property": ["r²SCAN+U single point with electric field gradients (28 atoms, 90 k-points, spin-polarised): 50 s on 16 vCPUs (AMD EPYC).", "r²SCAN+U single point (28 atoms, 90 k-points, spin-polarised): 64 s on 16 vCPUs (AMD EPYC).", "Together these used 30 vCPU-minutes."]}}